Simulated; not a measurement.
{"formula": "CaNb2O6", "space_group": "Pbcn", "property": "an insulator's onset of absorption, refractive index and limiting solar efficiency", "method": {"name": "an absorption spectrum, starting from the crystal as relaxed in r²SCAN", "program": "dft", "settings": {"gap": "G0W0", "wavelength": 589, "thickness": 500}, "run_in": "r²SCAN", "by_quantity": ["optical gap: r²SCAN with independent particles and G₀W₀'s gap, where absorption reaches 1 per μm; by direct transitions alone, 0.12 eV above the indirect gap", "band gap: G₀W₀ from r²SCAN", "birefringence: r²SCAN with independent particles and G₀W₀'s gap, at 589 nm; in size", "birefringence: r²SCAN with independent particles and G₀W₀'s gap, at long wavelengths; in size", "electronic permittivity: r²SCAN with independent particles and G₀W₀'s gap; a mean over directions", "refractive index: r²SCAN with independent particles and G₀W₀'s gap, at 589 nm; a mean over directions", "refractive index: r²SCAN with independent particles and G₀W₀'s gap, at long wavelengths; a mean over directions"], "in_general": "Direct transitions are summed as independent particles, usually on r²SCAN's bands, and all are moved by one shift, to the chosen method's least direct gap. Excitons, local fields, phonons and spin–orbit coupling are left out. Abbe numbers are typically a quarter too high, and absorption near the edge is often only half the measured. The DFT code gives the shifted dielectric function and the gap's transitions, from few k-points, since it interpolates by k·p theory. Our own scripts work out the absorption, indices, Kane energy and a film's limiting efficiency under NREL's ASTM G173 spectrum.", "caveats": ["A shift to G₀W₀'s gap, with no excitons to draw the absorption back down, tends to make the index and its dispersion too low, most where the gap is wide."]}, "notes": ["A shift to G₀W₀'s gap, with no excitons to draw the absorption back down, tends to make the index and its dispersion too low, most where the gap is wide. Our tests of the index and the Abbe number were with HSE06's gap."], "values": {"photon_energy_at_which_absorption_reaches_1_per_μm_in_eV": "5.91 (by direct transitions alone, 0.12 eV above the indirect gap)", "height_of_the_onset_of_absorption_above_the_band_gap_in_eV": 0.12, "Kane_energy_of_the_transition_across_the_least_direct_gap_in_eV": null, "spread_of_the_onset_of_absorption_between_polarisations_in_eV": 0.03, "absorption_coefficient_at_589_nm_in_per_μm": 0, "limiting_solar_efficiency_of_a_film_500_nm_thick_in_%": 0, "refractive_index_at_589_nm": 2.1, "refractive_index_at_589_nm_if_that_lies_below_the_direct_gap": 2.1, "long-wave_refractive_index_by_independent_particles": 2.06, "electronic_permittivity_by_independent_particles": 4.23, "birefringence_at_589_nm": 0.071, "birefringence_at_589_nm_if_that_lies_below_the_direct_gap": 0.071, "long-wave_birefringence_by_independent_particles": 0.065, "Abbe_number": 36.2, "band_gap_by_G₀W₀_to_which_the_spectrum_is_moved_in_eV": 5.79}, "structure": {"cell": {"a": 15.001, "b": 5.784, "c": 5.218}, "sites": [["Ca", "4c", 0, 0.2221, 0.25], ["Nb", "8d", 0.1651, 0.3138, 0.7009], ["O", "8d", 0.0884, 0.0986, 0.5954], ["O", "8d", 0.0997, 0.4304, 0.9916], ["O", "8d", 0.243, 0.3599, 0.3766]], "relaxed_in": "r²SCAN", "starting_structure": "a measured one from the Crystallography Open Database"}, "notes_on_the_results": {"notes": ["Optical spectrum by independent particles, in the DFT code with r²SCAN, without excitons, local fields, phonons or spin–orbit coupling. Every transition is moved up by 1.58 eV, which makes the least direct gap the same as in G₀W₀ from r²SCAN, 5.89 eV. The band gap in G₀W₀ from r²SCAN is 5.79 eV, and without phonons nothing is absorbed between the two.", "The transition across r²SCAN's least direct gap, at Γ, is weak: its Kane energy 2|p|²/m is 0.53 eV, as a mean over polarisations (0.10 along a, 0.00 along b and 1.5 along c). That is summed over the 3 transitions within about 0.03 eV of the lowest. The first one at that point whose mean Kane energy is 1 eV or more lies 0.28 eV higher. But absorption is strong just above that gap, from transitions at other k-points, so this one doesn't describe the edge, which is given no Kane energy.", "Averaged over polarisations, absorption reaches 1 per μm (10⁴ cm⁻¹) at 5.91 eV, which is 0.12 eV above the band gap of 5.79 eV, and 10 per μm at 5.96 eV. At 589 nm (2.10 eV) there is none.", "The polarisations' onsets lie close together: their spread, from where one reaches 1 per μm to where all do, is 0.03 eV.", "Up to 13 eV, the mean ε₂ has peaks of 7.8 at 7.3 eV and 5.7 at 10.6 eV.", "With the ions held, the mean permittivity is 4.23 in the static limit, for a long-wave index of 2.06 and a birefringence of 0.065. At 589 nm the mean refractive index is 2.10 (2.13 along a, 2.06 along b and 2.10 along c), with a birefringence of 0.071. The mean index rises by 0.0304 from 656 to 486 nm, for an Abbe number of 36.2.", "So wide a gap takes little sunlight: a film 500 nm thick would have a limiting efficiency of 0.0%."]}, "run_times": {"this_calculation": ["G₀W₀@r²SCAN quasiparticle energies with their ground state, 3 runs (36 atoms): from 3.1 min (2 k-points, 1,250 bands, 105 eV screening cutoff) to 13 min (2 k-points, 2,323 bands, 165 eV screening cutoff) on 16 vCPUs, summing to 21 min.", "G₀W₀@r²SCAN quasiparticle energies with their ground state, 2 runs (36 atoms): 15 min (18 k-points, 1,172 bands, 100 eV screening cutoff) and 24 min (2 k-points, 4,454 bands, 260 eV screening cutoff) on 60 vCPUs.", "G₀W₀@r²SCAN quasiparticle energies with their ground state (36 atoms, 2 k-points, 1,172 bands, 100 eV screening cutoff): 5.5 min on 4 vCPUs (Intel Xeon).", "r²SCAN single point with band energies (36 atoms, 24 k-points, bands at 6 k-points): 17 s on 4 vCPUs (AMD EPYC).", "r²SCAN single point with independent-particle optics, 2 runs (36 atoms, 40 k-points): 87 s (1 k-point for the optics, 120 empty bands) and 24 min (161 empty bands) on 4 vCPUs (AMD EPYC).", "Together these used 47 vCPU-hours."]}}